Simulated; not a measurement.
{"formula": "LaAg3Au", "space_group": "P2_1/m", "property": "optical response and colour of a metal", "method": {"name": "r²SCAN", "program": "dft", "known_error": "In our tests on 21 metals, its reflectance near 633 nm missed the measured one by 4 percentage points in the median, but by 19 to 28 in copper, TiN and AuAl₂, and in an earlier test by 38 in VN."}, "notes": ["The spectrum is that of independent particles, without local fields or spin–orbit coupling. The free electrons' damping isn't calculated, but taken as 0.1 eV. The transitions between bands are smeared by 0.1 eV, and their lifetimes, which would smooth peaks and dips, are left out.", "A reflectance is a flat surface's at normal incidence, and the colour is that of its mirror reflection in daylight. They and ε are means over polarisations. The film is free-standing and has that mean ε, and the sunlight is AM1.5G. The sphere is far smaller than the wavelength, and a value for a range is a mean over photon energy.", "r²SCAN puts the filled d bands of Ag and Au too high, so any transitions from them begin too low, in a true metal by some tenths of an eV. r²SCAN misplaces the f levels of La, so the transitions from or to them are unreliable.", "The lowest plasmon is taken as the first energy at which ε₁ rises through zero with an ε₂ under 2, or under 5 if that zero is sharp. The strongest peak of energy loss can lie far higher. Over 8 eV ε₁ often grazes zero, so the plasmon can be many eV wide, and another zero could have counted. Its energy hasn't been tested against measurement."], "structure": {"cell": {"a": 5.74, "b": 5.743, "c": 6.535, "beta": 91.69}, "sites": [["La", "2e", 0.1638, 0.25, 0.1676], ["Ag", "2e", 0.9225, 0.25, 0.6094], ["Ag", "4f", 0.348, 0.0083, 0.6701], ["Au", "2e", 0.6583, 0.25, 0.9575]], "relaxed_in": "r²SCAN", "starting_structure": "a calculated one from the Alexandria database"}, "values": {"unscreened_plasma_energy_of_free_electrons_eV": 3.94, "least_unscreened_plasma_energy_over_polarisations_eV": 3.4, "polarisation_of_plasmon_and_onset": "in the direction in which the crystal conducts best", "lowest_plasmon_eV": 8.93, "interband_onset_eV": null, "reflectance_percent": {"450 nm": 50, "550 nm": 56, "633 nm": 63, "650 nm": 64}, "permittivity_at_633_nm": {"ε1": -8.7, "ε2": 14}, "interband_ε2": {"0.5 eV": 74, "0.75 eV": 52, "1 eV": 36, "1.25 eV": 27, "1.5 eV": 21, "2 eV": 13, "3 eV": 7.5, "5 eV": 6.3}, "plasmonic_quality_−ε1/ε2_at_633_nm": 0.63, "colour_CIELAB": {"L*": 80, "a*": 2, "b*": 7, "C*": 7}, "sunlight_absorbed_by_an_opaque_piece_percent": 37, "daylight_through_a_10_nm_film_percent": 35, "width_of_hyperbolic_range_eV": 0.0, "absorption_of_a_small_sphere_in_water_um2_per_um3": {"400 to 700 nm": 26, "700 to 1350 nm": 5.4}, "mean_interband_ε2_from_800_to_2500_nm": 40}, "ground_state": {"method": "r²SCAN", "program": "dft", "energy_above_hull_meV_per_atom": 16, "magnetic_order": "none"}, "notes_on_the_results": {"notes": ["The free electrons' plasma energy is 3.94 eV (4.5 nearly perpendicular to the ab plane, 3.8 along b and 3.4 at 9° from a). The plasmon is given for light polarised in the direction in which the crystal conducts best. That polarisation's ε₁ first rises through zero at 4.14 eV, but with an ε₂ of 4.7 that is too damped to count as a plasmon. With such a loss a zero counts only if its width is under a fifth of its energy, and this one's width is 2.59 eV. The lowest zero that is sharp, or has little loss, is the plasmon at 8.93 eV.", "For light polarised in the direction in which the crystal conducts best, the ε₂ of the transitions between bands is already over 1 at 0.3 eV, the lowest energy that is looked at, so no onset is given. A clear window, in which it stays under 1 just above the plasmon, is looked for only where the plasmon lies under 5 eV.", "At 633 nm, by axis, ε is −11 + 13i at 16° from c, −11 + 14i along b and −4.5 + 15i at 14° from a. Depending on the polarisation, the reflectance runs from 57 to 67%, a contrast of 10 points.", "The absorption of a small sphere of it in water has no strong, clear peak between 0.5 and 5 eV, but rises to 64 μm² per μm³ by 5 eV. The sphere's plasmon needs ε₁ near −3.5 and a small ε₂.", "From 3.32 eV to 5.46 eV, ε₁ is negative for one polarisation and positive for another. But to count as hyperbolic it has to be larger in size than ε₂ in both, and no such range is 0.05 eV wide. Within that stretch it comes nearest at 4.56 eV, where ε is −1.1 + 6.2i along b and 1.5 + 5.6i at 10° from c."]}, "run_times": {"this_property": ["r²SCAN single point with independent-particle optics (10 atoms, 300 k-points, 150-point k-mesh for the optics, 174 bands, k·p interpolation between the k-points): 48 s on 16 vCPUs (AMD EPYC)."]}}